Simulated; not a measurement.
{"formula": "YPt3O6", "space_group": "Cmmm", "property": "plasma frequency and Fermi velocity", "method": {"name": "r²SCAN", "program": "The DFT code and BoltzTraP2 26.3.1", "known_error": "In our tests on 28 metals, its plasma frequencies missed the measured ones by 13% in the median and were mostly too high, most of all in the magnets Fe and FeSn, at 1.7 and 2.6 times the measured."}, "notes": ["BoltzTraP2 interpolated the bands from 686 irreducible k-points. The sums over the Fermi surface are at 300 K, without spin–orbit coupling. The plasma frequency is Drude's, unscreened. All electrons are taken to have one mean free path λ, which isn't calculated. Correlations that make electrons heavier are left out.", "These are the figures of the magnetic order that is given, and can change much with that order.", "The remaining notes are on the crystal's structure and ground state.", "Without a U, r²SCAN can turn an insulating oxide or halide with moments into a metal.", "r²SCAN can give a metal moments that are too large, or that the real one lacks, and can choose the wrong order."], "structure": {"cell": {"a": 7.041, "b": 10.041, "c": 3.477}, "sites": [["Y", "2a", 0, 0, 0], ["Pt", "2b", 0.5, 0, 0], ["Pt", "4f", 0.25, 0.25, 0.5], ["O", "4j", 0, 0.1505, 0.5], ["O", "8p", 0.2107, 0.3683, 0]], "relaxed_in": "r²SCAN", "starting_structure": "a calculated one from the Alexandria database"}, "values": {"plasma_frequency_eV": 2.14, "rms_fermi_velocity_1e5_m_per_s": 2.64, "resistivity_times_mean_free_path_1e-16_ohm_m2": 33.6, "lowest_plasma_frequency_eV": 0.95, "highest_plasma_frequency_eV": 3.37, "resistivity_times_mean_free_path_along_best_axis_1e-16_ohm_m2": 14.5, "resistivity_times_mean_free_path_along_worst_axis_1e-16_ohm_m2": 119, "spin_polarisation_of_current_percent": 34}, "ground_state": {"method": "r²SCAN", "program": "dft", "energy_above_hull_meV_per_atom": 107, "magnetic_order": "ferromagnetic", "kind_of_order_is_decided_in_this_method": false}, "notes_on_the_results": {"notes": ["The plasma frequency is 3.37 eV along c, 1.21 along b and 0.95 along a, with a root mean square of 2.14.", "The resistivity times λ is 14.5 × 10⁻¹⁶ Ω m² along c, 84.2 along b and 119 along a, with a harmonic mean of 33.6.", "The mean plasma frequency is 1.75 eV for the majority spin and 1.23 eV for the minority spin, which add in squares. In these sums the two spins have 0.10 and 0.21 states per eV and atom, with root-mean-square velocities of 3.72 and 1.86 × 10⁵ m/s. With one relaxation time, the current's spin polarisation is 34%, in favour of the majority spin."]}, "run_times": {"this_property": ["r²SCAN single point with band energies, 5 runs (10 atoms, 686 k-points, spin-polarised): from 29 s (bands at 112 k-points) to 44 s (bands at 312 k-points) on 16 vCPUs (Intel Xeon), summing to 3.0 min.", "BoltzTraP2, band interpolation and Boltzmann transport, 3 runs (10 atoms, 4 bands): from 3 s (312 irreducible k-points) to 6 s (686 irreducible k-points) on 4 vCPUs (AMD EPYC), summing to 13 s.", "Together these used 48 vCPU-minutes."]}}